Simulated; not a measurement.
{"formula": "Nb2B3", "space_group": "Cmcm", "property": "vacancy", "of": {"defect": "Nb vacancy", "site": ["Nb", "4c", 0, 0.0689, 0.25], "charge": 0}, "method": {"name": "r²SCAN supercell, relaxed in a fixed cell", "program": "dft", "known_error": "In 25 pure metals the vacancy's energy was 0.3 eV from the measured one on average and up to 1.1 eV off; no alloy or metallic compound was checked, and of magnetic compounds only two oxides, whose O vacancies were 0.3 and 0.9 eV too high."}, "notes": ["It is in a supercell of 90 atoms that repeats every 9.4 Å.", "In the compound the chemical potential of Nb is at most its element's, and wherever it is lower, the vacancy costs less by as much.", "An element's sites are numbered in the order in which the structure lists them."], "structure": {"cell": {"a": 3.308, "b": 19.487, "c": 3.128}, "sites": [["Nb", "4c", 0, 0.0689, 0.25], ["Nb", "4c", 0, 0.7975, 0.25], ["B", "4c", 0, 0.3844, 0.25], ["B", "4c", 0, 0.477, 0.25], ["B", "4c", 0, 0.6652, 0.25]], "relaxed_in": "r²SCAN", "starting_structure": "a calculated one from the Materials Project"}, "values": {"formation_energy_with_its_atom_put_in_its_element_eV": 2.58, "the_same_with_no_atom_moved_eV": 2.78, "element_as": "bcc Nb (space group Im-3m)", "change_of_net_moment_muB": 0.0}, "ground_state": {"method": "r²SCAN", "program": "dft", "energy_above_hull_meV_per_atom": 0, "magnetic_order": "none"}, "notes_on_the_results": {"notes": ["Of the sites that DFT relaxed, the cheapest is Nb1.", "Relaxing moves the nearest atoms: 12 B by 0.05 Å inwards on average.", "A learned potential (PET-OMat) gave DFT its first guesses, and found no other low minimum by pushing the atoms around this vacancy. Also relaxed: Nb2, 1.14 eV higher (its largest move is B's 0.08 Å)."]}, "run_times": {"this_property": ["The learned potential PET-OMat, relaxations of a supercell with a vacancy (89 atoms, 2 defect positions): 44 s on 16 vCPUs (AMD EPYC).", "r²SCAN relaxation in a fixed cell, 3 runs (16 k-points): from 2.5 min (89 atoms, 7 steps) to 5.8 min (89 atoms, 5 steps) on 16 vCPUs, summing to 12 min.", "r²SCAN single point, 8 runs: from 23 s (10 atoms, 1,296 k-points) to 4.7 min (89 atoms, 144 k-points) on 16 vCPUs, summing to 14 min.", "r²SCAN single point (10 atoms, 144 k-points): 13 s on 4 vCPUs (Intel Xeon).", "Together these used 7.4 vCPU-hours.", "Its runs, timed or not, include those on the perfect crystal, but not any shared ones behind its element's energy."]}}